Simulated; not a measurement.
{"formula": "TlBaPSe4", "space_group": "P2_1/m", "property": "orbital make-up of the electronic states", "method": {"name": "r²SCAN+rVV10, with Löwdin's projections of the states", "program": "our DFT code", "known_error": "In our tests on 61 crystals, our DFT code and VASP agreed within 0.05 eV on a centre and 1 point on a share nine times in ten, but another choice of orbitals often changes a share by 10 to 60% of itself, and typically moves a centre by 0.1 eV, or by 0.3 for an early metal's d and 0.7 for a metal's p."}, "notes": ["Our DFT code projects the states on free atoms' orbitals, made orthogonal by Löwdin's method, and our own script averages over energy, so counts and shares are approximate.", "A shell's centre is the mean energy of the middle 80% of its filled states, over all its element's atoms, and its marks are the means around their 10% and 90% points. Its count includes its share of the bonds, so a formally empty shell has one too.", "Energies are from the valence-band top, and states are counted down to −17 eV. A shell may have gaps between its marks, so its centre is a mean and needn't be a level. Weight in a distant band can pull a mark far out, and the centre too.", "The shares of the highest filled and the lowest empty state are means over any states that are degenerate with them. Those within 0.3 eV can differ, since a flatter band nearby can outweigh that state.", "The rest of the states lies in shells that aren't named, such as most elements' outer s, or in no orbital, as between the atoms. Most metals' empty p shells aren't projected on, so their neighbours' counts and shares take in part of that weight.", "The empty d shell of Ba is projected on for the shares, and not for the counts.", "The d shell of Ba is wide enough to take in part of the neighbours' states, so its weight in the filled states can be too high.", "These states are calculated without spin–orbit coupling, which would split Ba 5p, Se 4p and Tl 6p.", "The remaining notes are on the crystal's structure and ground state.", "The gap in r²SCAN+rVV10 is typically 20 to 30% too narrow, by our tests."], "values": {"filled_shells": {"Tl 6s": {"electrons_per_atom": 1.9, "centre_eV": -4.19, "lower_mark_eV": -5.5, "upper_mark_eV": -0.8}, "Tl 6p": {"electrons_per_atom": 1.0, "centre_eV": null, "lower_mark_eV": null, "upper_mark_eV": -0.9}, "Ba 5p": {"electrons_per_atom": 6.0, "centre_eV": -12.35, "lower_mark_eV": -13.1, "upper_mark_eV": -11.9}, "P 3p": {"electrons_per_atom": 3.0, "centre_eV": null, "lower_mark_eV": null, "upper_mark_eV": -3.9}, "Se 4p": {"electrons_per_atom": 4.6, "centre_eV": -1.93, "lower_mark_eV": -5.4, "upper_mark_eV": -0.5}}, "shares_within_0.3_eV_of_the_valence_band_top_percent": {"Se 4p": 92, "Ba 5d": 3, "Tl 6s": 2, "Tl 6p": 1, "the rest": 2}, "shares_within_0.3_eV_of_the_conduction_band_bottom_percent": {"Se 4p": 39, "Tl 6p": 20, "Ba 5d": 8, "P 3p": 2, "Tl 6s": 1, "the rest": 30}, "shares_of_the_highest_filled_state_percent": {"Se 4p": 97, "Ba 5d": 1, "the rest": 1}, "shares_of_the_lowest_empty_state_percent": {"Se 4p": 40, "Tl 6p": 19, "Ba 5d": 11, "Tl 6s": 1, "the rest": 29}}, "structure": {"cell": {"a": 6.859, "b": 6.985, "c": 9.107, "beta": 108.26}, "sites": [["Tl", "2e", 0.2055, 0.25, 0.414], ["Ba", "2e", 0.281, 0.25, 0.9627], ["P", "2e", 0.6825, 0.25, 0.7749], ["Se", "2e", 0.8293, 0.25, 0.0322], ["Se", "2e", 0.9007, 0.25, 0.6447], ["Se", "4f", 0.4779, 0.5015, 0.7172]], "relaxed_in": "r²SCAN+rVV10", "starting_structure": "a calculated one from the Alexandria database"}, "ground_state": {"method": "r²SCAN+rVV10", "program": "our DFT code", "energy_above_hull_meV_per_atom": 9, "magnetic_order": "none"}, "notes_on_the_results": {"notes": ["Part of Tl 6p lies far down, among the s bands, which pull its lower mark down to −13.4 eV, and can pull its centre too, which comes out at −3.85 eV, so neither is given as a value.", "Part of P 3p lies far down, among the s bands, which pull its lower mark down to −12.9 eV, and can pull its centre too, which comes out at −6.44 eV, so neither is given as a value.", "The highest energy at which Ba 5p holds most of the states is −11.77 eV, and the next band begins 1.05 eV above that."]}, "run_times": {"this_property": ["Our DFT code, r²SCAN+rVV10 single point with density of states, 2 runs (14 atoms, 48 k-points, 504-point k-mesh for the density of states): 35 to 52 s each on 16 vCPUs.", "Of these, the runs added for the analysis of the shells (methods run: r²SCAN+rVV10) used 9.3 vCPU-minutes.", "Of these, the runs added for the analysis of the band edges (methods run: r²SCAN+rVV10) used 14 vCPU-minutes.", "A calculation may also rest on runs that weren't added for it."]}}